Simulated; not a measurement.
{"material": "amorphous Si₇₂B₁₁Al₁₀La₇ oxynitride with 38% N", "nominal_atomic_percent": {"Al": 3.9, "B": 4.29, "La": 2.73, "N": 23.17, "O": 37.81, "Si": 28.09}, "how_its_cells_were_made": "The learned potential PET-MAD-S 1.6 cooled 6 melts of about 100 atoms (starting temperature 3900 to 4300 K) at 110 to 120 K/ps, with its pressure corrected to DFT's, to 45% of their starting temperature, and then to 300 K in a few ps. VASP, in r²SCAN+rVV10 without spin, then relaxed each glass's atoms and volume at 0 K. Springs kept the hot anions from pairing. So fast a quench leaves more disorder than a real glass has, and the composition may really crystallise or unmix.", "caution": "Some of these results are doubtful; see the notes after them.", "cell": "Number 3 of 6. One cell's values scatter about the glass's.", "atoms_in_the_cell": {"Al": 4, "B": 5, "La": 2, "N": 23, "O": 38, "Si": 28}, "structure": {"method": "A learned potential's quench, last relaxed in r²SCAN+rVV10 by our DFT code.", "cubic_cell_side_angstrom": 10.783, "positions_angstrom": {"Al": [[0.12, 4.67, 6.07], [3.17, 9.01, 10.35], [0.35, 9.94, 9.23], [2.53, 6.37, 5.72]], "B": [[7.62, 0.29, 5.88], [6.09, 5.6, 5.82], [1.28, 2.0, 9.73], [6.95, 7.22, 9.09], [7.79, 0.75, 8.29]], "La": [[4.71, 0.33, 7.75], [4.24, 2.77, 0.29]], "N": [[1.86, 3.16, 9.95], [3.86, 2.46, 6.76], [3.37, 7.36, 0.18], [9.76, 9.74, 10.44], [1.5, 5.92, 9.65], [1.93, 5.83, 1.98], [10.64, 9.83, 2.21], [5.17, 9.48, 3.83], [4.47, 5.04, 0.8], [9.85, 3.61, 5.02], [10.69, 9.7, 5.01], [7.85, 6.47, 8.27], [6.13, 7.05, 5.21], [6.69, 2.59, 0.73], [7.55, 9.81, 5.16], [5.82, 4.89, 7.06], [2.34, 9.79, 3.3], [9.84, 5.66, 2.96], [8.18, 1.2, 9.51], [5.91, 6.3, 9.55], [8.99, 1.1, 1.38], [1.38, 1.34, 2.04], [7.13, 0.42, 7.23]], "O": [[5.54, 1.99, 9.26], [7.16, 6.33, 2.68], [7.04, 8.55, 9.34], [4.45, 6.0, 3.21], [8.96, 8.35, 6.68], [6.59, 1.15, 2.99], [0.39, 3.62, 2.71], [10.67, 1.38, 6.28], [6.24, 4.78, 4.69], [1.79, 8.76, 9.2], [8.21, 1.39, 5.36], [2.04, 2.45, 4.52], [8.37, 3.26, 2.8], [0.28, 10.0, 7.55], [3.1, 3.55, 2.49], [3.15, 7.76, 4.88], [0.67, 7.76, 0.62], [8.87, 7.89, 4.03], [1.21, 5.54, 4.74], [0.86, 0.83, 9.55], [4.11, 0.66, 2.1], [8.97, 7.77, 1.43], [7.1, 10.22, 0.48], [5.16, 9.31, 6.51], [3.57, 4.49, 8.49], [7.38, 3.84, 9.1], [10.18, 1.29, 3.72], [10.4, 7.52, 8.6], [4.39, 1.1, 4.61], [3.56, 5.03, 5.85], [2.27, 0.33, 6.03], [1.1, 4.24, 7.46], [2.45, 10.24, 0.51], [9.84, 5.91, 6.55], [1.86, 7.04, 7.15], [4.76, 9.72, 9.92], [0.71, 7.66, 3.44], [5.76, 7.87, 0.79]], "Si": [[9.69, 1.96, 5.13], [0.64, 10.73, 6.22], [8.69, 6.91, 2.77], [9.07, 8.96, 5.21], [5.19, 0.43, 3.37], [1.95, 4.46, 8.83], [8.55, 0.1, 0.04], [2.54, 0.09, 1.96], [6.15, 9.1, 10.59], [6.09, 8.81, 5.31], [1.85, 6.62, 0.43], [9.27, 7.01, 7.52], [6.72, 5.19, 8.47], [3.12, 1.71, 5.48], [4.88, 6.56, 0.12], [1.72, 2.76, 2.96], [10.44, 0.75, 2.24], [5.99, 6.1, 3.76], [7.63, 2.05, 1.99], [9.68, 4.01, 3.38], [6.99, 2.48, 9.89], [1.22, 7.26, 8.58], [10.19, 8.73, 0.95], [4.21, 4.12, 7.01], [0.73, 6.07, 3.22], [3.59, 8.97, 4.03], [3.51, 5.16, 2.17], [0.69, 9.23, 3.56]]}}, "density": {"method": "The volume that VASP's r²SCAN+rVV10 gave after the learned potential's quench.", "known_error": "It was 4% from the measured density (root mean square) in 45 oxide glasses and dense films.", "g_per_cm3": 2.86}, "thermal_conductivity": {"method": "Calculated by the harmonic theory of Allen and Feldman, in r²SCAN+rVV10 without spin, by our plane-wave PAW DFT code. That relaxed the cell's atoms again at its volume, to 0.003 eV/Å, and found its force constants by perturbation theory, at 500 eV and Γ. They were interpolated to 4×4×4 wavevectors, with the long-ranged forces of the Born charges. A mode's diffusivity sums its couplings to the others by the heat flux, and we gave that sum's delta function a Gaussian's standard deviation of 1.6 meV, which is four spacings of the lower half of the modes. The modes have Bose–Einstein statistics, and the structure is frozen at every temperature. Anharmonicity, the long free paths of sound waves, any electrons' heat and a film's interfaces are left out.", "known_error": "It usually reads low, and it failed its check on films. For about 55 bulk oxide glasses at room temperature, it gave a median 0.8 of the measured value, and 0.65 to 1.1 for eight in ten. About a quarter of those were measured as diffusivities, which we multiplied by our own heat capacities. For 19 oxide and nitride films the median was 0.8 too, but that range was 0.5 to 1.6, and it predicted the changes between one laboratory's films no better than assuming none. In–Zn and In–Ga–Zn oxides read 0.45 to 0.75, and no oxide of Hf or Zr could be checked. Other temperatures are nearly unchecked, and the cold values can be much lower still, as Si₃N₄'s was at 100 K.", "at_300_k_w_per_m_k": 1.0, "along_x_y_and_z_at_300_k_w_per_m_k": [0.98, 1.1, 0.927], "by_temperature_w_per_m_k": {"100 K": 0.415, "150 K": 0.634, "200 K": 0.796, "250 K": 0.914, "300 K": 1.0, "400 K": 1.12, "500 K": 1.19, "600 K": 1.24}}, "dielectric_response": {"method": "Perturbation theory in r²SCAN+rVV10 by our DFT code, on a shifted 2×2×2 mesh, with the ions' part from the harmonic modes at Γ. One soft mode can dominate that part in a cell.", "known_error": "These weren't themselves checked against measurements. In 356 oxide cells both constants were a median 2% above those of a method in VASP, whose static constant erred by about 25% against measured oxides. That one was 1.6 to 1.8 times too high for five of nine films with much La or Zr, and only 0.4 to 0.6 of the four highest measured constants, those of Nb₂O₅, SrTa₂O₆, LaLuO₃ and a bismuth borate.", "electronic_dielectric_constant": 2.97, "static_dielectric_constant": 6.67, "mean_born_charges_e": {"Al": 2.91, "B": 1.88, "La": 3.85, "N": -2.16, "O": -1.86, "Si": 3.27}}, "notes_on_the_results": {"caution": ["In this cell, as last relaxed in r²SCAN+rVV10 by our DFT code, boron has only two neighbours within 2 Å at 2 of 5 sites. The learned potential's fast quench often leaves such atoms, which a real glass needn't have. In r²SCAN+rVV10, cells with them typically have a harmonic mode at 1,800 to 2,100 cm⁻¹, which cells without them lack."]}, "run_times": ["r²SCAN+rVV10 relaxation, perturbation theory with a field and Allen–Feldman sums in our DFT code (100 atoms): 426 s on 16 vCPUs (AMD EPYC)."]}